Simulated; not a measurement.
{"formula": "Yb", "space_group": "Fm-3m", "property": "sound speeds, the Debye temperature, and rough estimates of the thermal conductivity", "method": {"name": "Christoffel's equation for sound, starting from the crystal as relaxed in r²SCAN+D3", "program": "dft", "run_in": "r²SCAN+D3", "by_quantity": ["Debye temperature, longitudinal speed of sound, transverse speed of sound: r²SCAN+D3, from the elastic constants"], "in_general": "The elastic constants, from strained cells in the ground state's own method, give the speeds and the Debye temperature. Cahill's model gives the conductivity of a glass, and Slack's formula a rough one for the crystal, with no scattering calculated and the anharmonicity guessed from Poisson's ratio. In our test on 51 measured crystals, with r²SCAN's elastic constants, Slack's was typically off by a factor of 2.6, either way. The ground state's own program gives the stresses. Our own scripts fit the elastic constants to them, and apply the published formulas."}, "values": {"longitudinal_sound_speed_of_a_polycrystal_in_km/s": 2.1, "shear_sound_speed_of_a_polycrystal_in_km/s": 1.16, "Debye_mean_of_the_sound_speeds_in_km/s": 1.12, "highest_sound_speed_in_any_direction_in_km/s": 2.66, "lowest_sound_speed_in_any_direction_in_km/s": 0.5, "acoustic_impedance_of_a_polycrystal_in_MRayl": 17.7, "Debye_temperature_from_the_elastic_constants_in_K": 103, "least_lattice_thermal_conductivity_at_300_K_by_Cahill's_model_in_W/(m_K)": 0.23, "lattice_thermal_conductivity_at_300_K_by_Slack's_formula_in_W/(m_K)": null}, "structure": {"cell": {"a": 5.14}, "sites": [["Yb", "4a", 0, 0, 0]], "relaxed_in": "r²SCAN+D3", "starting_structure": "a measured one from the Crystallography Open Database"}, "notes_on_the_results": {"notes": ["Sound, from the elastic constants by the DFT code's r²SCAN+D3: in a polycrystal 2.10 km/s lengthwise and 1.16 in shear, from a bulk modulus of 22.1 GPa, a shear modulus of 11.3 GPa and a density of 8.46 g/cm³. Its acoustic impedance is 17.7 MRayl.", "The three waves' speeds in km/s are 1.83, 1.83 and 1.72 along a. Over all directions they range from 0.50 to 2.66.", "Debye temperature: 103 K, from a mean speed of 1.12 km/s, which is over the single crystal's directions and weights the slowest waves most.", "Cahill's model gives 0.23 W/(m K) at 300 K for the conductivity that its lattice would have as a glass, which is roughly the least that it could have.", "In r²SCAN+D3 it is a metal, whose electrons carry and scatter heat, so Slack's estimate is left out."]}, "run_times": {"this_calculation": ["r²SCAN+D3 relaxation in a fixed cell for the elastic constants, 2 runs (1 atom, 23×23×23 k-mesh, 1 step): 10 to 15 s each on 16 vCPUs (AMD EPYC)."]}}